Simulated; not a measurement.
{"formula": "Fe2TiO5", "space_group": "Cmc2_1", "property": "altermagnetism and spin splitting", "method": {"name": "r²SCAN+U (U = 2.5 eV on Fe and 1.4 eV on Ti)", "program": "dft", "known_error": "Its classing of a given order agreed with a second analysis for all 137 antiferromagnets in our tests, so it is as sure as the calculated order and structure."}, "notes": ["The remaining notes are on the crystal's structure and ground state.", "In our tests on oxides, the gap in r²SCAN with a U missed measured ones by 0.5 eV on average, and was about as often too wide as too narrow.", "r²SCAN+U can choose the wrong magnetic order, or give one to a crystal that really has none."], "caution": "The crystal's structure or ground state is in some doubt; see the notes after the results.", "structure": {"cell": {"a": 3.734, "b": 9.806, "c": 9.997}, "sites": [["Fe", "4a", 0, 0.138, 0], ["Fe", "4a", 0, 0.189, 0.3184], ["Ti", "4a", 0, 0.133, 0.6289], ["O", "4a", 0, 0.0461, 0.1822], ["O", "4a", 0, 0.0494, 0.4525], ["O", "4a", 0, 0.2364, 0.8112], ["O", "4a", 0, 0.3037, 0.4971], ["O", "4a", 0, 0.3163, 0.1395]], "relaxed_in": "r²SCAN+U (U = 2.5 eV on Fe and 1.4 eV on Ti)", "starting_structure": "a calculated one from the Alexandria database"}, "values": {"is_altermagnet": false, "largest_spin_moment_within_a_sphere_μB": 3.89, "best_other_order_less_best_altermagnet_meV_per_magnetic_atom": -81}, "ground_state": {"method": "r²SCAN+U", "program": "dft", "energy_above_hull_meV_per_atom": 19, "magnetic_order": "antiferromagnetic"}, "notes_on_the_results": {"notes": ["In the calculated order, spins are opposed in half of the Fe1–Fe2 pairs at 3.11 Å and in all at 3.22 Å. An element's sites are numbered as they come in the structure. The real crystal's pattern can be another.", "It isn't an altermagnet, since a translation takes one spin's atoms to the other's, which makes the two spins' bands the same at every k-point. Of the orders that were searched, the best altermagnet lies 81 meV per Fe higher. That compares the best order of each sort on the structure and k-points of the search's rougher runs, and so leaves out what each gains by relaxing.", "The remaining notes are on the crystal's structure and ground state.", "In its magnetic order, a distortion shifts atoms by up to 0.01 Å, which is averaged out in the structure that is given."]}}